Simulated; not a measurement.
{"property": "hyperfine couplings of a paramagnetic defect, as ESR and ENDOR would see them", "host": "silicon", "formula": "Si", "defect": "Bi on a site of Si next to S on a site of Si", "symbol": "Bi_Si–S_Si", "charge": 0, "spin_S": "1/2", "method": "Every coupling is calculated by DFT, and not measured, in the plane-wave PAW program VASP 6.6.1 (a patched build), with the tensors as in Szász, Hornos, Marsman and Gali (Phys. Rev. B 88, 075202). Each is under its method's name: the screened hybrid HSE06; DD-PBE0, an unscreened hybrid with a share of 1/ε∞ = 0.089 of exact exchange (with ε∞ from HSE06 in our DFT code); the meta-GGA r²SCAN; or the GGA PBEsol. With less exact exchange a trapped carrier tends to spread further. The cell has 216 sites, on r²SCAN's lattice from our DFT code, with the Γ point alone, a cutoff of 400 eV and the PAW files Bi_d, S_GW and Si_GW. The starting structure and the spin came from an earlier search over sites, shapes and spins, in r²SCAN and HSE06 in our DFT code. That state was first relaxed more tightly in HSE06 in that program. HSE06 relaxed it at that spin, aiming at forces under 0.05 eV/Å. Each method was then made self-consistent at that one structure and spin, from HSE06's orbitals. To show the one k-point's error, which is probably smaller in the hybrids, PBEsol was also run on a 2×2×2 Monkhorst–Pack mesh. It leaves out the frozen core's polarisation at Bi, S and Si. No quadrupole coupling is given for Bi, as the field gradient there depends too much on the PAW file or on spin–orbit coupling. The calculation is scalar-relativistic, with no spin–orbit coupling, and so has no g shift and no orbital term. It has no vibrations either. Nuclear spins, moments and abundances are from EasySpin's table, after Stone (IAEA INDC(NDS)-0658 and 0650).", "lab_check": "For nuclei other than transition-metal guests' own, the method passed its check against 73 measured couplings of 45 centres: HSE06's median error in a coupling's size was 7%, with 65 within 30%. DD-PBE0's was 7%, r²SCAN's 10% and PBEsol's 19%. HSE06's median error in 16 measured quadrupole couplings' sizes was 8%, and 58 of 71 centres had the point group of their source's model. Signs weren't checked, and many of the measured values were read from abstracts or from others' tables. Another 8 measured centres have no finished calculation.", "known_error": "In tests in HSE06 on a few centres, the largest coupling of the atom with the most spin changed by up to 7% in a cell twice as large (5 centres, in SiC, AlN, Si₃N₄ and HfO₂), by up to 3% with a higher cutoff and finer grids (9 centres), and by under 1% when relaxed further (10). In the first two of those tests, weaker couplings changed by up to 11% and 6%. All of those were at the Γ point. For five more centres in smaller cells of InGaZnO₄, In₂O₃ and ZnO, three of them at a mean-value point, the higher cutoff and finer grids changed none by over 4%. In narrower gaps the spin reaches further, and the errors are larger: for Se⁺ in Si, in PBEsol, 512 sites on a mesh changed the nearest Si's coupling by about 20%, and a weaker one by over a factor of two. Each PAW file was tested on a few small radicals or free ions, against all-electron X2C in PySCF in the same functional, with the coupling's operator by our own code. Each isotope below has VASP's error in a for the worst test with s-like spin, and for the worst with pure p or d spin, whose a comes from polarisation alone, where there was such a test. Those errors are percentages of the all-electron HSE06 value, and a positive one lies on the side away from zero. With p or d spin, much of r²SCAN's and PBEsol's difference from HSE06 in a is this error in the core's treatment, so b and the atoms' spins compare the functionals more fairly. The field gradients weren't tested in that way. Quadrupole couplings of B, Zn, Ga, Ge and In may be somewhat off. Searching 61 defects again, with three times the random moves, found a lower state at 7 of their 183 stable charges (4%).", "definitions": "Couplings are for H = S·A·I, with the state's whole spin S, and include the sign of the isotope's magnetic moment. The isotropic part a is the contact term. The axial part b is half of the dipolar principal value of largest size, so an axial tensor has a + 2b along its axis and a − b across it. At g = 2, 28.0 MHz splits a line by 1 mT. Vzz is the electric field gradient's principal value of largest size, and η is |Vxx − Vyy|/|Vzz|. In the methods other than HSE06, b and Vzz are from the principal values whose axes lie nearest to HSE06's. An atom's spin is the net spin, in electrons, of all the space that is nearer to it than to any other atom, so a vacancy's is shared among its neighbours. The parts by angular momentum are those within its PAW sphere, which misses much of a diffuse orbital and can take in some of a neighbour's. Places are in Å from the defect's middle. They and the axes are in the Cartesian frame of the primitive cell below. A small v is a vacancy.", "notes": ["In HSE06 22% of the net spin lies on the half of the cell's atoms that are furthest from the defect and from its main spins, so its couplings probably depend on the cell's size.", "In PBEsol on the mesh a level is partly filled, or a filled one lies above an empty one, so there the state isn't a gapped ground state at this spin.", "In PBEsol the largest coupling of the atom with the most spin differs between the one k-point and the mesh by 21% of the larger, so the other methods' values may be rough too."], "structure_in_HSE06": {"in_words": "One Bi lies on a 4-fold site of Si, with 3 Si at 2.62 to 2.63 Å and 1 S at 3.12 Å. One S lies between the sites, with 3 Si at 2.32 Å. A 4-fold site of Si is empty, 2.11 Å from the Bi and 1.01 Å from the S. Those two atoms are 3.12 Å apart.", "atoms_as_element_x_y_z_spin": ["Bi -1.00 1.01 1.00 0.01", "S 0.79 -0.79 -0.79 0.04", "Si -1.16 -1.69 -1.69 0.10", "Si 1.69 -1.69 1.16 0.10", "Si 1.69 1.16 -1.69 0.10", "Si -2.63 2.63 -0.26 0.01", "Si 0.26 2.63 2.63 0.01", "Si -2.63 -0.26 2.63 0.01", "Si 0.23 -3.01 -3.01 0.01", "Si 3.01 -3.01 -0.23 0.01", "Si 3.01 -0.23 -3.01 0.01"]}, "spin_on_all_atoms_by_element": {"HSE06": {"Bi": 0.01, "S": 0.04, "Si": 0.96}, "DD-PBE0": {"Bi": 0.01, "S": 0.04, "Si": 0.96}, "r²SCAN": {"Bi": 0.01, "S": 0.03, "Si": 0.96}, "PBEsol": {"Bi": 0.01, "S": 0.04, "Si": 0.96}, "PBEsol on the mesh": {"Bi": 0.01, "S": 0.04, "Si": 0.95}}, "isotopes": {"²⁰⁹Bi": {"I": "9/2", "γ/2π_MHz/T": 6.962, "Q_barn": -0.516, "natural_abundance_percent": 100.0, "tests_on_radicals": {"with s-like spin": {"all_electron_a_in_HSE06_MHz": 4787, "VASP's_error_percent": {"HSE06": 11, "r²SCAN": 16, "PBEsol": 15}}, "with pure p spin": {"all_electron_a_in_HSE06_MHz": -1416, "VASP's_error_percent": {"HSE06": 11, "r²SCAN": 11, "PBEsol": 9}}, "VASP's_error_in_b_in_HSE06_percent": 3}}, "³³S": {"I": "3/2", "γ/2π_MHz/T": 3.272, "Q_barn": -0.0678, "natural_abundance_percent": 0.76, "tests_on_radicals": {"with s-like spin": {"all_electron_a_in_HSE06_MHz": 230, "VASP's_error_percent": {"HSE06": 1, "r²SCAN": -3, "PBEsol": 3}}, "with pure p spin": {"all_electron_a_in_HSE06_MHz": 34.3, "VASP's_error_percent": {"HSE06": -1, "r²SCAN": -18, "PBEsol": 18}}, "VASP's_error_in_b_in_HSE06_percent": 0}}, "²⁹Si": {"I": "1/2", "γ/2π_MHz/T": -8.465, "natural_abundance_percent": 4.6832, "tests_on_radicals": {"with s-like spin": {"all_electron_a_in_HSE06_MHz": -416, "VASP's_error_percent": {"HSE06": 1, "r²SCAN": -5, "PBEsol": 2}}, "with pure p spin": {"all_electron_a_in_HSE06_MHz": -145, "VASP's_error_percent": {"HSE06": 3, "r²SCAN": -15, "PBEsol": 8}}, "VASP's_error_in_b_in_HSE06_percent": -1}}}, "about_the_shells": "No symmetry was imposed on the runs. The approximate point group has those of the crystal's operations that keep the nearby atoms within 0.07 Å (0.2 Å in a flexible network, if its bonds match), and the main spins and their couplings within 15%, in HSE06 or on a mesh if one was run. Spins and tensors are averaged over it, since the supercell and its k-point often have less symmetry than the defect. Where they split like nuclei by more than that, the group found is too low. A shell is the nuclei of one element that lie about as far from the defect's middle and whose principal values match within about 5% of the largest, by symmetry or by chance. Its values are their mean, and its place, neighbours and axis are those of one of them. Only the defect's own atoms, those with the most spin and the most strongly coupled are given, and none that lies nearly as close to the defect's image in the next cell. The values are for one frozen structure, whose spin can be gathered on fewer atoms than ESR finds. A real centre that hops or tunnels between like distortions shows their average, and one on another of the host's sites may differ.", "approximate_point_group": "C3v", "shells": [{"nucleus": "²⁰⁹Bi", "count": 1, "role": "the defect's own", "caution": "Some of these results are doubtful; see the notes after them.", "place_Å": "-1.00 1.01 1.00", "from_the_nearest_atom_with_the_most_spin_Å": 3.81, "neighbours": "3 Si at 2.62 to 2.63 Å", "spin_on_each_atom": {"HSE06": 0.008, "DD-PBE0": 0.008, "r²SCAN": 0.006, "PBEsol": 0.008, "PBEsol on the mesh": 0.008}, "spin_in_its_sphere_in_HSE06": {"s": 0.004, "p": -0.002, "d": 0.001}, "isotropic_a_MHz": {"HSE06": 486, "DD-PBE0": 466, "r²SCAN": 482, "PBEsol": 460, "PBEsol on the mesh": 235}, "axial_b_MHz": {"HSE06": 1.13, "DD-PBE0": 0.76, "r²SCAN": 1.85, "PBEsol": 0.6, "PBEsol on the mesh": 2.36}, "principal_values_in_HSE06_MHz": [488, 484, 484], "notes_on_the_results": {"caution": ["Between the one k-point and the mesh, PBEsol differs by over a third in this shell's largest hyperfine coupling, so every method is rough there."]}}, {"nucleus": "³³S", "count": 1, "role": "the defect's own", "place_Å": "0.79 -0.79 -0.79", "from_the_nearest_atom_with_the_most_spin_Å": 2.32, "neighbours": "3 Si at 2.32 Å", "spin_on_each_atom": {"HSE06": 0.035, "DD-PBE0": 0.037, "r²SCAN": 0.032, "PBEsol": 0.035, "PBEsol on the mesh": 0.039}, "spin_in_its_sphere_in_HSE06": {"s": 0.027, "p": -0.002, "d": 0.003}, "isotropic_a_MHz": {"HSE06": 153, "DD-PBE0": 136, "r²SCAN": 143, "PBEsol": 105, "PBEsol on the mesh": 114}, "axial_b_MHz": {"HSE06": 3.36, "DD-PBE0": 2.81, "r²SCAN": 3.41, "PBEsol": 2.07, "PBEsol on the mesh": 2.24}, "principal_values_in_HSE06_MHz": [160, 150, 150], "axis_of_b_in_HSE06": "0.58 -0.58 -0.58", "quadrupole_coupling_eQVzz/h_MHz": {"HSE06": 27.2, "DD-PBE0": 25.7, "r²SCAN": 26.1, "PBEsol": 23.4, "PBEsol on the mesh": 25.0}, "η_in_HSE06": 0.0}, {"nucleus": "²⁹Si", "count": 3, "role": "the one with the most spin in HSE06", "place_Å": "-1.16 -1.69 -1.69", "neighbours": "1 S at 2.32 Å and 3 Si at 2.33 to 2.36 Å", "spin_on_each_atom": {"HSE06": 0.096, "DD-PBE0": 0.089, "r²SCAN": 0.098, "PBEsol": 0.073, "PBEsol on the mesh": 0.074}, "spin_in_its_sphere_in_HSE06": {"s": 0.003, "p": 0.031, "d": 0.001}, "isotropic_a_MHz": {"HSE06": -25.8, "DD-PBE0": -21.0, "r²SCAN": -32.7, "PBEsol": -15.3, "PBEsol on the mesh": -23.9}, "axial_b_MHz": {"HSE06": -9.84, "DD-PBE0": -9.38, "r²SCAN": -10.2, "PBEsol": -7.71, "PBEsol on the mesh": -7.62}, "principal_values_in_HSE06_MHz": [-45.5, -16.1, -15.8], "axis_of_b_in_HSE06": "0.58 0.57 0.57"}, {"nucleus": "²⁹Si", "count": 6, "place_Å": "0.21 5.22 -5.65", "from_the_nearest_atom_with_the_most_spin_Å": 5.87, "neighbours": "4 Si at 2.36 to 2.37 Å", "spin_on_each_atom": {"HSE06": 0.008, "DD-PBE0": 0.008, "r²SCAN": 0.008, "PBEsol": 0.007, "PBEsol on the mesh": 0.008}, "spin_in_its_sphere_in_HSE06": {"s": 0.002, "p": 0.001}, "isotropic_a_MHz": {"HSE06": -20.0, "DD-PBE0": -19.4, "r²SCAN": -19.1, "PBEsol": -19.4, "PBEsol on the mesh": -16.8}, "axial_b_MHz": {"HSE06": -0.48, "DD-PBE0": -0.45, "r²SCAN": -0.51, "PBEsol": -0.35, "PBEsol on the mesh": -0.42}, "principal_values_in_HSE06_MHz": [-21.0, -19.7, -19.4], "axis_of_b_in_HSE06": "0.83 -0.42 0.36"}, {"nucleus": "²⁹Si", "count": 3, "place_Å": "5.68 -0.22 -5.68", "from_the_nearest_atom_with_the_most_spin_Å": 5.82, "neighbours": "4 Si at 2.34 to 2.36 Å", "spin_on_each_atom": {"HSE06": 0.005, "DD-PBE0": 0.005, "r²SCAN": 0.005, "PBEsol": 0.005, "PBEsol on the mesh": 0.006}, "spin_in_its_sphere_in_HSE06": {"s": 0.002, "p": 0.001}, "isotropic_a_MHz": {"HSE06": -18.6, "DD-PBE0": -18.6, "r²SCAN": -18.2, "PBEsol": -19.7, "PBEsol on the mesh": -15.9}, "axial_b_MHz": {"HSE06": -0.39, "DD-PBE0": -0.42, "r²SCAN": -0.45, "PBEsol": -0.44, "PBEsol on the mesh": -0.32}, "principal_values_in_HSE06_MHz": [-19.3, -18.3, -18.1], "axis_of_b_in_HSE06": "0.70 -0.17 -0.70"}, {"nucleus": "²⁹Si", "count": 3, "place_Å": "4.31 1.15 1.15", "from_the_nearest_atom_with_the_most_spin_Å": 3.86, "neighbours": "4 Si at 2.35 to 2.36 Å", "spin_on_each_atom": {"HSE06": 0.01, "DD-PBE0": 0.01, "r²SCAN": 0.01, "PBEsol": 0.01, "PBEsol on the mesh": 0.01}, "spin_in_its_sphere_in_HSE06": {"s": 0.002, "p": 0.001}, "isotropic_a_MHz": {"HSE06": -17.5, "DD-PBE0": -15.6, "r²SCAN": -16.6, "PBEsol": -13.6, "PBEsol on the mesh": -12.5}, "axial_b_MHz": {"HSE06": -0.74, "DD-PBE0": -0.68, "r²SCAN": -0.83, "PBEsol": -0.57, "PBEsol on the mesh": -0.64}, "principal_values_in_HSE06_MHz": [-19.0, -16.8, -16.7], "axis_of_b_in_HSE06": "0.76 -0.46 -0.46"}, {"nucleus": "²⁹Si", "count": 6, "place_Å": "1.57 -4.28 3.85", "from_the_nearest_atom_with_the_most_spin_Å": 3.74, "neighbours": "4 Si at 2.35 to 2.37 Å", "spin_on_each_atom": {"HSE06": 0.013, "DD-PBE0": 0.013, "r²SCAN": 0.013, "PBEsol": 0.013, "PBEsol on the mesh": 0.011}, "spin_in_its_sphere_in_HSE06": {"s": 0.002, "p": 0.001, "d": 0.001}, "isotropic_a_MHz": {"HSE06": -17.3, "DD-PBE0": -16.4, "r²SCAN": -17.1, "PBEsol": -14.2, "PBEsol on the mesh": -11.7}, "axial_b_MHz": {"HSE06": -0.8, "DD-PBE0": -0.75, "r²SCAN": -0.87, "PBEsol": -0.64, "PBEsol on the mesh": -0.48}, "principal_values_in_HSE06_MHz": [-18.9, -17.1, -16.0], "axis_of_b_in_HSE06": "0.94 -0.02 0.33"}, {"nucleus": "²⁹Si", "count": 3, "place_Å": "0.22 -0.22 -5.66", "from_the_nearest_atom_with_the_most_spin_Å": 4.46, "neighbours": "4 Si at 2.36 Å", "spin_on_each_atom": {"HSE06": 0.002, "DD-PBE0": 0.002, "r²SCAN": 0.002, "PBEsol": 0.003, "PBEsol on the mesh": 0.003}, "spin_in_its_sphere_in_HSE06": {"s": 0.001}, "isotropic_a_MHz": {"HSE06": -12.6, "DD-PBE0": -13.1, "r²SCAN": -12.4, "PBEsol": -15.7, "PBEsol on the mesh": -11.7}, "axial_b_MHz": {"HSE06": 0.06, "DD-PBE0": 0.05, "r²SCAN": 0.08, "PBEsol": 0.04, "PBEsol on the mesh": 0.05}, "principal_values_in_HSE06_MHz": [-12.7, -12.6, -12.5]}], "agreement_between_methods": {"about": "Each is against HSE06. The overlap is 1 − Σ|s − s′|/Σ(|s| + |s′|) over all atoms, and is 1 where their spins are the same. The counts and the mean are over the shells above that have a principal value of 5 MHz or more in HSE06, and the mean is of the changes' sizes, in the principal value whose axis lies nearest to that of HSE06's largest.", "DD-PBE0": {"overlap_of_the_atoms'_spins": 0.97, "shells_with_the_same_sign_of_a": "8 of 8", "same_strongest_shell": true, "mean_change_in_the_largest_principal_value_percent": 6}, "r²SCAN": {"overlap_of_the_atoms'_spins": 0.97, "shells_with_the_same_sign_of_a": "8 of 8", "same_strongest_shell": true, "mean_change_in_the_largest_principal_value_percent": 4}, "PBEsol": {"overlap_of_the_atoms'_spins": 0.92, "shells_with_the_same_sign_of_a": "8 of 8", "same_strongest_shell": true, "mean_change_in_the_largest_principal_value_percent": 18}}, "host_crystal": {"space_group": "Fd-3m", "primitive_cell_Å": ["0.0000 2.7221 -2.7221", "-2.7221 -2.7221 0.0000", "0.0000 2.7221 2.7221"], "supercell_matrix": [[-3, -6, -3], [-3, 0, 3], [-3, 0, -3]], "nearest_image_Å": 16.3}, "run_times": ["a rough start in PBEsol or PBEsol+U, an HSE06 relaxation, and the couplings in HSE06 and then in the three other methods, and in PBEsol on a mesh, in VASP (216 atoms): 4,208 s on 32 vCPUs (Intel Xeon)."]}